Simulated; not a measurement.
{"formula": "TiPt5Si", "space_group": "P4/mmm", "property": "relaxed structure and formation energy", "method": {"name": "r²SCAN", "program": "our DFT code", "known_error": "On alloys and other crystals with few anions or none in our tests, it missed measured formation enthalpies by 0.05 eV per atom and volumes by 1.5% on average. Its competing phases and elements may have used one too. Put on one zero, their energies agreed within 0.13 meV per atom in nine of ten, but about one magnetic run in fifty ended in another state."}, "notes": ["A learned potential took the relaxation's first steps, and DFT finished it. No distortion of lower symmetry was looked for, except any that an order of spins or orbitals brings, so the crystal may be unstable against one.", "The values with spin–orbit coupling rest on a further run, with no atom moved. All the others leave it out. In our tests on six compounds, our DFT code and VASP differed by 0.01 eV per atom on average in the coupling's effect on the formation energy.", "The hull is built from a list of measured and predicted phases of these elements, in the same method. Most of those were relaxed by a learned potential and then loosely by DFT, which in a few left the potential's cell as it was.", "In our tests the cohesive energies of 22 transition metals missed by 0.4 eV per atom on average, and a compound carries its elements' errors in proportion.", "The states at the Fermi level are averaged over about 0.1 eV.", "A label such as Pt1 counts that element's sites, in the structure's order.", "The formation energy is relative to ω-Ti (lower in r²SCAN than its usual form), fcc Pt and diamond Si.", "Our list of phases has no other structure of this formula, so none was compared."], "structure": {"cell": {"a": 3.949, "c": 6.827}, "sites": [["Ti", "1a", 0, 0, 0], ["Pt", "1c", 0.5, 0.5, 0], ["Pt", "4i", 0, 0.5, 0.2844], ["Si", "1d", 0.5, 0.5, 0.5]], "relaxed_in": "r²SCAN", "before_relaxation": {"source": "a guess, made by putting other elements into another crystal's structure, and relaxing or resizing it with learned potentials", "space_group": "P4/mmm", "cell": {"a": 3.929, "c": 6.924}, "sites": [["Ti", "1a", 0, 0, 0], ["Pt", "1c", 0.5, 0.5, 0], ["Pt", "4i", 0, 0.5, 0.285], ["Si", "1d", 0.5, 0.5, 0.5]]}}, "values": {"formation_energy_eV_per_atom": -0.901, "energy_above_hull_meV_per_atom": 0, "cohesive_energy_eV_per_atom": 6.29, "band_gap_eV": 0.0, "states_at_fermi_level_per_eV_per_atom": 0.2, "unenhanced_sommerfeld_coefficient_mJ_per_K2_per_mol_of_atoms": 0.47, "density_g_per_cm3": 16.4, "volume_Å3_per_atom": 15.21, "magnetic_order": "none", "formation_energy_with_spin_orbit_eV_per_atom": -0.867, "band_gap_with_spin_orbit_eV": 0.0, "states_at_fermi_level_with_spin_orbit_per_eV_per_atom": 0.2, "dimensions_of_bonding": 3, "is_polar": false, "nearest_neighbours_Å": {"Pt–Si": 2.46, "Pt–Pt": 2.77, "Ti–Pt": 2.77}, "neighbours": {"Ti": "12 Pt (8 at 2.77 and 4 at 2.79 Å) [cuboctahedron]", "Pt1": "8 Pt at 2.77 Å and 4 Ti at 2.79 Å [cuboctahedron]", "Pt2": "2 Si at 2.46 Å (107° apart), 2 Ti at 2.77 Å and 7 Pt (2 at 2.77, 4 at 2.79 and 1 at 2.94 Å)", "Si": "8 Pt at 2.46 Å [cube]"}, "shortest_distances_of_other_pairs_Å": {"Ti–Ti": 3.95, "Si–Si": 3.95}, "lowest_mixture_of_other_formulas": [{"formula": "TiPt7Si2", "space_group": "I4/mmm", "share_of_atoms": 0.714, "formation_energy_eV_per_atom": -0.852, "structure_is_by_analogy": true}, {"formula": "TiPt3", "space_group": "P6_3/mmc", "share_of_atoms": 0.286, "formation_energy_eV_per_atom": -0.919, "structure_is_from": "the Materials Project"}], "energy_above_that_mixture_meV_per_atom": -29}, "notes_on_the_results": {"notes": ["The relaxed crystal is itself among the listed phases, one built by analogy with a form of YPt₅Si.", "No lower state came from starting with parallel or opposed spins.", "Its electrons could fill whole bands, but these overlap the next by at least 1.47 eV."]}, "run_times": {"relaxation_and_ground_state": ["The learned potential PET-MAD, first guess at the structure, which DFT may not use (7 atoms): 14 s on 4 vCPUs (Intel Xeon).", "Our DFT code, r²SCAN single point, 12 runs: from 6 s (7 atoms, 384 k-points, light settings) to 31 s (14 atoms, 196 k-points, spin-polarised, light settings) on 4 vCPUs (AMD EPYC), summing to 2.6 min.", "Our DFT code, r²SCAN single point (14 atoms, 192 k-points, spin-polarised, light settings): 20 s on 16 vCPUs (AMD EPYC).", "Our DFT code, r²SCAN relaxation (7 atoms, 384 k-points, 5 steps): 18 s on 4 vCPUs (AMD EPYC).", "Our DFT code, r²SCAN relaxation (7 atoms, 810 k-points, 4 steps): 9 s on 16 vCPUs (Intel Xeon).", "Our DFT code, r²SCAN single point with band energies (7 atoms, 392 k-points, bands at 205 k-points): 17 s on 4 vCPUs (AMD EPYC).", "Our DFT code, r²SCAN single point with density of states (7 atoms, 216 k-points, 1,728-point k-mesh for the density of states): 17 s on 4 vCPUs (AMD EPYC).", "Our DFT code, r²SCAN+SOC single point with density of states (7 atoms, 216 k-points, 1,728-point k-mesh for the density of states): 18 s on 16 vCPUs (AMD EPYC).", "Together these used 27 vCPU-minutes."]}}